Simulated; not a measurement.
{"formula": "Sc2AgIn", "space_group": "P4/mmm", "property": "optical response and colour of a metal", "method": {"name": "r²SCAN", "program": "dft", "known_error": "In our tests on 21 metals, its reflectance near 633 nm missed the measured one by 4 percentage points in the median, but by 19 to 28 in copper, TiN and AuAl₂, and in an earlier test by 38 in VN."}, "notes": ["The spectrum is that of independent particles, without local fields or spin–orbit coupling. The free electrons' damping isn't calculated, but taken as 0.1 eV. The transitions between bands are smeared by 0.1 eV, and their lifetimes, which would smooth peaks and dips, are left out.", "A reflectance is a flat surface's at normal incidence, and the colour is that of its mirror reflection in daylight. They and ε are means over polarisations. The film is free-standing and has that mean ε, and the sunlight is AM1.5G. The sphere is far smaller than the wavelength, and a value for a range is a mean over photon energy.", "r²SCAN puts the filled d bands of Ag too high, so any transitions from them begin too low, in a true metal by some tenths of an eV.", "The lowest plasmon is taken as the first energy at which ε₁ rises through zero with an ε₂ under 2, or under 5 if that zero is sharp. The strongest peak of energy loss can lie far higher. Over 8 eV ε₁ often grazes zero, so the plasmon can be many eV wide, and another zero could have counted. Its energy hasn't been tested against measurement."], "caution": "The crystal's structure or ground state is in some doubt; see the notes after the results.", "values": {"unscreened_plasma_energy_of_free_electrons_eV": 4.02, "least_unscreened_plasma_energy_over_polarisations_eV": 3.94, "polarisation_of_plasmon_and_onset": "none, as they are those of the mean ε", "lowest_plasmon_eV": 11.99, "interband_onset_eV": null, "reflectance_percent": {"450 nm": 41, "550 nm": 45, "633 nm": 47, "650 nm": 48}, "permittivity_at_633_nm": {"ε1": 0.51, "ε2": 14}, "interband_ε2": {"0.5 eV": 14, "0.75 eV": 16, "1 eV": 18, "1.25 eV": 19, "1.5 eV": 16, "2 eV": 14, "3 eV": 8.4, "5 eV": 11}, "colour_CIELAB": {"L*": 73, "a*": 1, "b*": 5, "C*": 5}, "sunlight_absorbed_by_an_opaque_piece_percent": 50, "daylight_through_a_10_nm_film_percent": 34, "width_of_hyperbolic_range_eV": 0.0, "absorption_of_a_small_sphere_in_water_um2_per_um3": {"400 to 700 nm": 20, "700 to 1350 nm": 7.5}, "mean_interband_ε2_from_800_to_2500_nm": 17}, "structure": {"cell": {"a": 4.924, "c": 3.51}, "sites": [["Sc", "2e", 0, 0.5, 0.5], ["Ag", "1a", 0, 0, 0], ["In", "1c", 0.5, 0.5, 0]], "relaxed_in": "r²SCAN", "starting_structure": "a calculated one from the Open Quantum Materials Database"}, "ground_state": {"method": "r²SCAN", "program": "dft", "energy_above_hull_meV_per_atom": 22, "magnetic_order": "none"}, "notes_on_the_results": {"notes": ["The free electrons' plasma energy is 4.02 eV (3.9 across c and 4.2 along c). The mean ε₁ first rises through zero at 1.00 eV, but with an ε₂ of 19 that is too damped to count as a plasmon. The lowest zero that is sharp, or has little loss, is the plasmon at 11.99 eV.", "Up to 8 eV, the mean ε₂ of the transitions between bands has local peaks of 19 at 1.2 eV, 11 at 3.8 eV and 11 at 5.2 eV. It is already over 1 at 0.3 eV, the lowest energy that is looked at, so no onset is given. A clear window, in which it stays under 1 just above the plasmon, is looked for only where the plasmon lies under 5 eV.", "At 633 nm, by axis, ε is 1.2 + 14i across c and −0.87 + 14i along c. Depending on the polarisation, it reflects 46% across c and 50% along c, a contrast of 3 points by the unrounded values.", "The absorption of a small sphere of it in water has no strong, clear peak between 0.5 and 5 eV, but rises to 42 μm² per μm³ by 5 eV. The sphere's plasmon needs ε₁ near −3.5 and a small ε₂.", "From 1.73 eV to 2.19 eV, ε₁ is negative for one polarisation and positive for another, and that is the widest of several such stretches. But to count as hyperbolic it has to be larger in size than ε₂ in both, and no such range is 0.05 eV wide. Within that stretch it comes nearest at 1.83 eV, where ε is 1.2 + 15i across c and −1.3 + 17i along c.", "The remaining notes are on the crystal's structure and ground state.", "Another structure of this formula, one from the Materials Project in space group Fm-3m, lies 21 meV per atom below the crystal."]}, "run_times": {"this_property": ["r²SCAN single point with independent-particle optics (4 atoms, 686 k-points, 63 bands, k·p interpolation between the k-points): 56 s on 4 vCPUs (Intel Xeon)."]}}